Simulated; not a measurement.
{"step": "Si• + NH₃ → Si–NH₂ + H", "site": "a dangling bond on Si, backed by two Si and one Ge (a centre of the Pb family)", "place": "0.9 Å into the Si₀.₅Ge₀.₅ from interface 1, strained Si₀.₅Ge₀.₅(001) under SiO₂", "stack": "SiO₂ on strained Si₀.₅Ge₀.₅(001)", "series": ["a molecule that passivates one dangling bond and frees an H atom (at H106, a dangling bond on Si, backed by two Si and one Ge (a centre of the Pb family)) in a stack of SiO₂ on strained Si₀.₅Ge₀.₅(001), by the molecule", "the step X• + NH₃ → X–NH₂ + H (X is the site's own atom), at the dangling bonds in a stack of SiO₂ on strained Si₀.₅Ge₀.₅(001)", "X• + NH₃ → X–NH₂ + H (X is the site's own atom), at the dangling bond that H106 leaves in a stack of SiO₂ on Si(001) (model 3), and in stacks of the same bonding, by the channel's share of Ge"], "model": "The clean cell has 208 atoms and is 10.9 × 10.9 Å in the plane. It repeats 18 Å of Si₀.₅Ge₀.₅ and 12 Å of amorphous SiO₂, with no vacuum. In the plane the Si₀.₅Ge₀.₅ has r²SCAN's lattice constant of Si (a = 5.444 Å). The alloy is ordered, but its atoms that bond to the film's anions are all Si, and so are those that bear H. Its band edges are those of a 16-atom cell, which in r²SCAN lay within 0.06 eV (about 10% of the gap) of the mean of six random 64-atom ones. The film is one small, fully bonded network of about 2.2 g/cm³, which stands in for the glass. The channel's atoms with one, two and three bonds to O number 2, 5 and 2 at interface 1, and 2, 5 and 0 at interface 2. The cell has the bonds of a model of SiO₂ on Si(001). That is one of 48 networks that were annealed by switching bonds under a model of springs, with six H atoms on chosen sorts of site. The learned potential PET-MAD relaxed the lowest, and r²SCAN chose among eight for a low energy, a clean gap, a small field in the channel and a usual density. The cell was aged until 47 anneals and pushes with PET-MAD proposed nothing that r²SCAN put 0.01 eV lower. r²SCAN then relaxed its atoms and its period. A real interface has many local structures, and this is only one. The disorder of so small a cell leaves a built-in field of about 0.5 V/nm in the film, in HSE06, which shifts its levels with depth.", "method": "Plane-wave PAW DFT in our DFT code, with waves that fade out about a cutoff of 510 eV and end at 561, the one k-point (¼, ¼, ¼) and 0.01 eV of Gaussian smearing. A model of springs sketched routes for this step, with its possible partners and the sides from which they meet. PET-MAD and another learned potential followed those, and proposed 8 routes. The meta-GGA r²SCAN took a single point at each one's top, and relaxed the ends of each, with all atoms free in a fixed lattice. It ran a climbing-image nudged elastic band of five inner images on 3 of them, and the one with about the lowest top is given, with a preference for the named bonds and for low ends. The screened hybrid HSE06 then relaxed that route's ends and band again. The values in the double range-separated hybrid HISS and the long-range corrected hybrid LC-ωPBE are single points on HSE06's structures. The values in r²SCAN+rVV10 and the GGA RPBE are single points on r²SCAN's structures. The periodic images of each stage's fitted dipole are removed by this study's own model of layered dielectrics. Every functional's start, top and end were solved with a search for lower electronic states. This is one step at one site of one model, and another mechanism can be lower. The energies have no vibrations, tunnelling or temperature.", "known_errors": "Against 10 measured activation energies of H₂'s reaction with dangling bonds and of the H's loss, with zero-point terms, HSE06 was 0.35 eV off on average (16% of their size). That missed our marks, but beat predicting no change between like cases. The others' mean misses were: HISS 0.36 eV (17%), r²SCAN 0.39 eV (18%). At the Si and Ge of a channel, its barriers counted from H₂ in the gas were on average 0.33 eV too low (21%), and its energies to free an H atom 0.48 eV too high (18%). Some of the measured barriers count from H₂ dissolved in the oxide, which could move that first error by 0.1 eV (6%) either way. Those are all in Si, SiGe, SiC or SiO₂, and no other material's, passivant's or step's energy was checked. In 162 cases drawn at random, a wider search from another seed found a top over 0.1 eV lower in r²SCAN for 11, by up to 1.05 eV (65% of its barrier). In 124 cases, VASP's r²SCAN barrier on the same structures differed by 0.01 eV on average (0.9%). A site alone was relaxed once from the clean stack's structure, with no search for lower forms. ", "notes": ["In HSE06 and r²SCAN the step between the relaxed ends differs from its name, as Si100–N209 is bonded at both ends.", "In HSE06 and r²SCAN the H that is given off ends bonded to Si90, and not as a free atom.", "In HSE06 and r²SCAN an atom over 5 Å away moves by over 0.4 Å between the ends, so the energies may include a change in the stack itself.", "In r²SCAN another route's end, with the products placed otherwise, lies 0.08 eV under this one's, so the barrier from there is that much higher.", "In HSE06, HISS, r²SCAN, r²SCAN+rVV10 and RPBE the start has an electron in the stack's own bands, or on atoms further from the site. Its energy then may depend on this thin cell, so no barrier or reaction energy uses it.", "In LC-ωPBE the start has spin or a change of bonds elsewhere in the stack. Its energy then depends on this thin cell, so no barrier or reaction energy uses it."], "conventions": "The reaction energy is the end's less the start's. Each is this route's own local minimum, with the reactants or the products side by side, and their lowest form can lie well under it. Atoms keep their numbers in the clean stack, but for added ones and the site's own H, which follow those, and z runs across the layers. Each near atom is given in one periodic image, so a bond may cross the cell's edge. An IAO charge is an atom's charge in our DFT code's intrinsic atomic orbitals.", "bonds_in_HSE06": {"broken": ["Ge82–Si90", "N209–H212"], "formed": ["Si90–H212"]}, "reverse_barrier_eV": {"HSE06": 0.61, "HISS": 0.8, "LC-ωPBE": 0.86, "r²SCAN": 0.58, "r²SCAN+rVV10": 0.56, "RPBE": 0.44}, "eV over the neutral dangling bond alone and NH₃ in the gas": {"top": {"HSE06": 0.82, "HISS": 0.9, "LC-ωPBE": 0.94, "r²SCAN": 0.58, "r²SCAN+rVV10": 0.34, "RPBE": 1.18}, "end": {"HSE06": 0.21, "HISS": 0.09, "LC-ωPBE": 0.09, "r²SCAN": 0.01, "r²SCAN+rVV10": -0.22, "RPBE": 0.74}}, "paths": {"HSE06": {"distance_along_it_angstrom": [0.0, 0.51, 1.1, 1.67, 2.22, 3.01, 3.78], "uncorrected_energy_eV": [0.0, 0.04, 0.19, 0.53, 1.19, 0.7, 0.57], "lengths_angstrom": {"Ge82–Si90": [2.41, 2.42, 2.45, 2.51, 2.58, 2.98, 3.18], "Si90–H212": [2.9, 2.75, 2.58, 2.33, 1.72, 1.48, 1.47], "Si100–N209": [1.91, 1.91, 1.9, 1.9, 1.79, 1.71, 1.71], "N209–H212": [1.03, 1.03, 1.02, 1.03, 1.51, 2.44, 2.8]}}, "r²SCAN": {"distance_along_it_angstrom": [0.0, 0.64, 1.45, 2.11, 2.66, 3.17, 3.77], "uncorrected_energy_eV": [0.0, 0.06, 0.37, 1.09, 0.75, 0.56, 0.51], "lengths_angstrom": {"Ge82–Si90": [2.41, 2.42, 2.49, 2.57, 2.81, 3.04, 3.17], "Si90–H212": [2.89, 2.72, 2.43, 1.74, 1.49, 1.47, 1.47], "Si100–N209": [1.92, 1.91, 1.91, 1.8, 1.72, 1.72, 1.72], "N209–H212": [1.03, 1.03, 1.03, 1.48, 2.16, 2.64, 2.8]}}}, "hydrogen's_vibrations_in_r²SCAN": {"moving_atoms_with_all_others_held": ["H212"], "harmonic_modes_per_cm": {"start": [1098, 1263, 3165], "top": ["876i", 889, 1200], "end": [553, 762, 2201]}, "zero_point_energy_to_add_eV": {"barrier": {"H": -0.213, "D": -0.151}, "reverse_barrier": {"H": -0.089, "D": -0.063}, "reaction_energy": {"H": -0.125, "D": -0.088}}}, "rates": {"about": "Estimates as (kT/h) exp(−barrier/kT), with any zero-point term above, and with no entropy or tunnelling. They are for atoms that already lie as at that end, so the supply of a reactant isn't in them. A barrier under 0.15 eV has none, nor has a path with no top between its ends, or an end that is held or that lies over a dip. The isotope ratio is from the harmonic partition functions of the modes above. An error of 0.1 eV is a factor of 18 at 125 °C, and of 6 at 400 °C.", "reverse at 125 °C": {"log10_per_second": {"HSE06": 6.3, "HISS": 3.9, "LC-ωPBE": 3.2, "r²SCAN": 6.7, "r²SCAN+rVV10": 7.0, "RPBE": 8.5}, "spread_in_decades": 5.3, "rate_over_that_with_D_for_every_moving_H": 2.4}, "reverse at 400 °C": {"log10_per_second": {"HSE06": 9.2, "HISS": 7.8, "LC-ωPBE": 7.4, "r²SCAN": 9.5, "r²SCAN+rVV10": 9.6, "RPBE": 10.5}, "spread_in_decades": 3.1, "rate_over_that_with_D_for_every_moving_H": 1.8}}, "electrons_in_HSE06": {"gap of Si₀.₅Ge₀.₅, eV": 0.74, "start": {"iao_charges": {"N209": -0.68, "H210": 0.35, "H211": 0.34, "H212": 0.34, "Si100": 0.28}, "hirshfeld_spins": {"Si76": 0.02, "Si83": 0.02, "Ge84": 0.02, "Si89": 0.02}}, "top": {"iao_charges": {"N209": -0.77, "H210": 0.32, "H211": 0.33, "H212": 0.08, "Si100": 0.36}, "hirshfeld_spins": {"Ge82": 0.19, "Si90": 0.15, "N209": 0.13, "H212": 0.12}, "localised orbitals over the valence edge of Si₀.₅Ge₀.₅": [{"eV": -0.06, "spin": "up", "filling": 1.0, "largest_shares": {"Ge82": 0.18, "H212": 0.12, "Si90": 0.09, "Ge77": 0.07}}, {"eV": 0.96, "spin": "down", "filling": 0.0, "largest_shares": {"Ge82": 0.16, "H212": 0.13, "Si90": 0.09, "Ge77": 0.07}}]}, "end": {"iao_charges": {"N209": -0.92, "H210": 0.29, "H211": 0.32, "H212": -0.11, "Si100": 0.45}, "hirshfeld_spins": {"Ge82": 0.43, "Si90": 0.07}, "localised orbitals over the valence edge of Si₀.₅Ge₀.₅": [{"eV": -0.09, "spin": "up", "filling": 1.0, "largest_shares": {"Ge82": 0.3, "H212": 0.06, "Ge77": 0.05, "Ge69": 0.05}}]}}, "ends_in_HSE06": {"start": [{"atom": "N209", "bonds_angstrom": {"H210": 1.019, "H211": 1.022, "H212": 1.027, "Si100": 1.909}, "bond_angles_degrees": [105.9, 106.0, 107.0, 111.1, 112.9, 113.4]}, {"atom": "H210", "bonds_angstrom": {"N209": 1.019}}, {"atom": "H211", "bonds_angstrom": {"N209": 1.022}}, {"atom": "H212", "bonds_angstrom": {"N209": 1.027}}, {"atom": "Si100", "bonds_angstrom": {"N209": 1.909, "Si105": 2.305, "Si92": 2.317, "Ge93": 2.384}, "bond_angles_degrees": [99.8, 103.7, 104.4, 114.4, 115.0, 117.6]}], "end": [{"atom": "N209", "bonds_angstrom": {"H210": 1.007, "H211": 1.009, "Si100": 1.711}, "bond_angles_degrees": [111.2, 119.9, 120.6]}, {"atom": "H210", "bonds_angstrom": {"N209": 1.007}}, {"atom": "H211", "bonds_angstrom": {"N209": 1.009}}, {"atom": "H212", "bonds_angstrom": {"Si90": 1.473}}, {"atom": "Si100", "bonds_angstrom": {"N209": 1.711, "Si105": 2.305, "Si92": 2.326, "Ge93": 2.426}, "bond_angles_degrees": [101.0, 105.5, 107.8, 110.1, 115.9, 116.5]}]}, "near_atoms_in_HSE06_angstrom": {"start": {"H212": [-0.41, -0.54, 0.78], "N209": [-0.19, -1.43, 1.24], "Si90": [-0.32, 1.74, -1.01], "H210": [-1.08, -1.8, 1.57], "H211": [0.35, -1.18, 2.07], "O108": [-1.04, 1.31, 0.49], "O107": [-2.3, -0.44, -0.56], "Ge82": [0.81, 0.13, -2.38], "Si100": [0.78, -2.64, 0.12], "Ge93": [2.32, -1.25, -1.06], "Si97": [-2.58, 0.76, 0.49], "Si98": [0.89, 3.33, 0.15], "O203": [1.68, 2.67, 1.42], "O197": [-3.0, 0.0, 1.87], "Si89": [-3.32, -1.46, -1.35], "Si81": [-1.75, 2.8, -2.56], "Si92": [-0.56, -3.98, -1.22], "O172": [1.31, -0.51, 4.04], "O174": [2.59, -2.33, 2.54], "Si105": [2.09, -3.68, 1.71], "O157": [-0.08, 1.65, 4.34], "Si127": [1.38, 1.04, 4.54], "Si138": [-3.31, -0.01, 3.45], "Si135": [2.33, -1.78, 4.05], "O192": [-2.63, -1.39, 4.01], "O196": [-4.23, -3.23, 1.47], "Si99": [-1.5, 5.3, 0.2], "O200": [1.46, -4.66, 2.87], "O190": [-2.21, -4.96, 1.52], "O206": [1.62, -2.98, 4.88]}, "top, those over 0.1 Å from the start": {"H212": [0.0, 0.0, 0.0], "N209": [-0.1, -1.21, 0.9], "Si90": [-0.38, 1.54, -0.67], "H210": [-1.11, -1.29, 1.01], "H211": [0.29, -0.89, 1.78], "O108": [-1.4, 1.69, 0.72], "O107": [-2.42, -0.22, -0.51], "Si97": [-2.81, 0.9, 0.61], "O203": [1.71, 2.79, 1.54], "O197": [-3.24, 0.02, 1.9], "Si89": [-3.3, -1.36, -1.31], "Si81": [-1.63, 2.68, -2.45], "Si138": [-3.41, 0.0, 3.49]}, "end, those over 0.1 Å from the start": {"H212": [0.13, 0.46, -0.52], "N209": [-0.42, -1.67, 1.2], "Si90": [-0.51, 1.79, -0.5], "H210": [-1.14, -1.12, 0.77], "H211": [-0.12, -1.26, 2.07], "O108": [-1.5, 1.76, 0.85], "O107": [-2.42, -0.17, -0.46], "Ge82": [0.99, 0.02, -2.67], "Si100": [0.67, -2.57, 0.24], "Si97": [-2.89, 0.94, 0.66], "Si98": [0.88, 3.42, 0.31], "O203": [1.72, 2.9, 1.6], "O197": [-3.36, 0.05, 1.91], "Si89": [-3.28, -1.33, -1.26], "Si81": [-1.63, 2.68, -2.46], "O172": [1.25, -0.55, 4.12], "Si138": [-3.46, 0.03, 3.52], "O192": [-2.73, -1.32, 4.06], "O196": [-4.31, -3.16, 1.52], "O190": [-2.3, -4.89, 1.47]}}, "other_routes_in_r²SCAN": ["Its top lies 0.13 eV over the given one's, and in it Si100–N209 doesn't change as named.", "Its top lies 0.16 eV over the given one's, and in it Si100–N209 doesn't change as named."], "run_times": ["r²SCAN relaxation in our DFT code (208 atoms): 57 s on 16 vCPUs (AMD EPYC).", "r²SCAN single point with a search for lower states in our DFT code, 2 runs (207 to 208 atoms): 113 to 194 s each on 16 vCPUs (AMD EPYC).", "sketches of the reaction's routes from a model of springs: 3 s on 2 vCPUs (Intel Xeon).", "searches for saddles and their ends with a learned potential, and not DFT (211 atoms): 109 s on one shared H100.", "r²SCAN single point in our DFT code, 8 runs (211 atoms): 78 to 228 s each on 16 vCPUs (AMD EPYC, AMD EPYC 9755, Intel Xeon, Intel Xeon 6975P-C).", "r²SCAN relaxation of a reaction's end in our DFT code, 5 runs (207 to 211 atoms): 109 to 261 s each on 16 vCPUs (AMD EPYC, Intel Xeon, Intel Xeon 6975P-C).", "r²SCAN relaxation of a reaction's end in our DFT code, 12 runs (211 atoms): 13 to 32 s each on one H100.", "search of the reaction's routes with the learned potential PET-MAD (211 atoms): 559 s on 16 vCPUs (Intel Xeon).", "r²SCAN elastic band in our DFT code, 3 runs (211 atoms): 81 to 102 s each on one H100.", "r²SCAN single point with a search for lower states in our DFT code, 3 runs (211 atoms): 15 to 18 s each on one H100.", "HSE06 relaxation in our DFT code (208 atoms): 292 s on 16 vCPUs (AMD EPYC).", "HSE06 single point with a search for lower states in our DFT code, 2 runs (207 to 208 atoms): 30 to 31 s each on one H200.", "HSE06 relaxation of a reaction's end in our DFT code, 2 runs (211 atoms): 23 to 24 s each on one H100.", "HSE06 elastic band in our DFT code (211 atoms): 222 s on one H100.", "HSE06 single point with a search for lower states in our DFT code, 3 runs (211 atoms): 38 to 46 s each on one H100.", "HSE06 relaxation of a reaction's end in our DFT code (207 atoms): 18 s on one H200.", "HISS single point with a search for lower states in our DFT code, 4 runs (208 to 211 atoms): 50 to 85 s each on one H100.", "HISS single point with a search for lower states in our DFT code (207 atoms): 57 s on one H200.", "RPBE single point with a search for lower states in our DFT code, 3 runs (211 atoms): 12 to 26 s each on one H100.", "RPBE single point with a search for lower states in our DFT code, 2 runs (207 to 208 atoms): 84 to 148 s each on 16 vCPUs (AMD EPYC, Intel Xeon).", "r²SCAN+rVV10 single point with a search for lower states in our DFT code, 3 runs (211 atoms): 15 s each on one H100.", "r²SCAN+rVV10 single point with a search for lower states in our DFT code, 2 runs (207 to 208 atoms): 103 to 170 s each on 16 vCPUs (AMD EPYC).", "LC-ωPBE single point with a search for lower states in our DFT code, 3 runs (211 atoms): 71 to 103 s each on one H100.", "LC-ωPBE single point with a search for lower states in our DFT code, 2 runs (207 to 208 atoms): 62 to 68 s each on one H200.", "r²SCAN displacements of hydrogen in our DFT code, 3 runs (211 atoms): 503 to 530 s each on 16 vCPUs (AMD EPYC 9755)."]}